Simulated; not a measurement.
{"formula": "AgCrHfSe4", "space_group": "Imma", "property": "orbital make-up of the electronic states", "method": {"name": "r²SCAN, with Löwdin's projections of the states", "program": "our DFT code", "known_error": "In our tests on 61 crystals, our DFT code and VASP agreed within 0.05 eV on a centre and 1 point on a share nine times in ten, but another choice of orbitals often changes a share by 10 to 60% of itself, and typically moves a centre by 0.1 eV, or by 0.3 for an early metal's d and 0.7 for a metal's p."}, "notes": ["Our DFT code projects the states on free atoms' orbitals, made orthogonal by Löwdin's method, and our own script averages over energy, so counts and shares are approximate.", "A shell's centre is the mean energy of the middle 80% of its filled states, over all its element's atoms, and its marks are the means around their 10% and 90% points. Its count includes its share of the bonds, so a formally empty shell has one too.", "The shares of the highest filled and the lowest empty state are means over any states that are degenerate with them. Those within 0.3 eV can differ, since a flatter band nearby can outweigh that state.", "The rest of the states lies in shells that aren't named, such as most elements' outer s, or in no orbital, as between the atoms. Most metals' empty p shells aren't projected on, so their neighbours' counts and shares take in part of that weight.", "These states are calculated without spin–orbit coupling, which would split Hf 5d and Se 4p.", "The remaining notes are on the crystal's structure and ground state.", "With spin–orbit coupling a gap in r²SCAN is usually too narrow, so it needn't be nearer the real one than the gap without.", "r²SCAN can choose the wrong magnetic order, or give one to a crystal that really has none."], "caution": "The crystal's structure or ground state is in some doubt; see the notes after the results.", "values": {"filled_shells": {"Ag 4d": {"electrons_per_atom": 9.8, "centre_eV": -3.65, "lower_mark_eV": -4.8, "upper_mark_eV": -1.8}, "Cr 3d": {"electrons_per_atom": 4.7, "centre_eV": -2.35, "lower_mark_eV": -4.5, "upper_mark_eV": -1.2}, "Hf 5d": {"electrons_per_atom": 2.5, "centre_eV": null, "lower_mark_eV": null, "upper_mark_eV": -1.5}, "Se 4p": {"electrons_per_atom": 4.7, "centre_eV": -3.05, "lower_mark_eV": -5.0, "upper_mark_eV": -1.1}}, "shares_within_0.3_eV_of_the_valence_band_top_percent": {"Se 4p": 79, "Ag 4d": 13, "Cr 3d": 3, "Hf 5d": 3, "the rest": 2}, "shares_within_0.3_eV_of_the_conduction_band_bottom_percent": {"Cr 3d": 39, "Hf 5d": 31, "Se 4p": 20, "Ag 4d": 1, "the rest": 9}, "shares_of_the_highest_filled_state_percent": {"Se 4p": 85, "Ag 4d": 13, "the rest": 2}, "shares_of_the_lowest_empty_state_percent": {"Hf 5d": 64, "Cr 3d": 13, "Se 4p": 9, "Ag 4d": 1, "the rest": 14}}, "structure": {"cell": {"a": 7.758, "b": 7.788, "c": 10.927}, "sites": [["Ag", "4e", 0, 0.25, 0.6349], ["Cr", "4c", 0.25, 0.25, 0.25], ["Hf", "4a", 0, 0, 0], ["Se", "8h", 0, 0.0323, 0.2433], ["Se", "8i", 0.2365, 0.25, 0.0128]], "relaxed_in": "r²SCAN", "starting_structure": "a calculated one, made by putting other elements into a structure from the Materials Project or the Crystallography Open Database and relaxing it with the learned potential PET-OMat"}, "ground_state": {"method": "r²SCAN", "program": "our DFT code", "energy_above_hull_meV_per_atom": 10, "magnetic_order": "antiferromagnetic"}, "notes_on_the_results": {"notes": ["Part of Hf 5d lies far down, among the s bands, which pull its lower mark down to −11.2 eV, and can pull its centre too, which comes out at −3.88 eV, so neither is given as a value.", "Energies are from the valence-band top, and states are counted down to −12 eV, or −17 for Cr 3d, Hf 5d and Se 4p. A shell may have gaps between its marks, so its centre is a mean and needn't be a level. Weight in a distant band can pull a mark far out, and the centre too.", "The remaining notes are on the crystal's structure and ground state.", "The ground state's band edges weren't searched for again with spin–orbit coupling, so its gap with that may be too wide.", "Without a U, the gap in r²SCAN of a compound with moments on an open d shell can be several times too narrow."]}, "run_times": {"this_property": ["Our DFT code, r²SCAN single point with density of states (28 atoms, 48 k-points, 245-point k-mesh for the density of states, spin-polarised): 3.3 min on 16 vCPUs (AMD EPYC)."]}}